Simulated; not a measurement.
{"formula": "V2AuGa", "space_group": "P4/nmm", "property": "Mössbauer parameters", "of": {"nucleus": "197Au"}, "method": {"name": "r²SCAN", "program": "dft", "known_error": "Those of linear gold(I) were 11 to 38% too small, and those of square-planar gold(III) up to 1.9 mm/s off, most of all where the measured one is near zero. These runs use the DFT code's usual PAW data, as the ground state did."}, "notes": ["The hyperfine field rests on the calculated magnetic order, leaves out its orbital and dipolar parts, which can be as large, and isn't given as a value. It has hardly been tested at this nucleus, and may be several times off.", "Spin–orbit coupling is left out, which can move the gradients at and beside Au. In our tests it moved some heavy elements' by next to nothing, and Bi's in Bi₂Se₃ by over half.", "The gradients are those of the magnetic state, whose order, uneven filling of the orbitals or slight distortion can give a site a gradient or an asymmetry that the structure's symmetry forbids.", "The line was fitted to shifts from −1.47 to +2.45 mm/s, so one outside that range may be further off.", "The remaining notes are on the crystal's structure and ground state.", "r²SCAN can give a metal moments that are too large, or that the real one lacks, and can choose the wrong order.", "r²SCAN's large moments on V made several metals' volumes over 5% too large in our tests."], "caution": "The crystal's structure or ground state is in some doubt; see the notes after the results.", "values": {"sites": {"Au": {"isomer_shift_mm_per_s": null, "quadrupole_splitting_mm_per_s": -0.62, "Vzz_1e21_V_per_m2": -5.86, "asymmetry": 0, "Vzz_axis": "along c (along its bonds to Ga and V)", "contact_hyperfine_field_T": null}}}, "structure": {"origin_choice": 2, "cell": {"a": 3.306, "c": 11.2}, "sites": [["V", "2c", 0.25, 0.25, 0.0621], ["V", "2c", 0.25, 0.25, 0.3012], ["Au", "2c", 0.25, 0.25, 0.5729], ["Ga", "2c", 0.25, 0.25, 0.8237]], "relaxed_in": "r²SCAN", "starting_structure": "a calculated one from the Alexandria database"}, "ground_state": {"method": "r²SCAN", "program": "dft", "energy_above_hull_meV_per_atom": 54, "magnetic_order": "antiferromagnetic"}, "notes_on_the_results": {"notes": ["The parameters are for atoms at rest. Velocities are for the γ ray of 77.3 keV. The splitting has the sign of eQVzz, for the ground level's tabulated quadrupole moment Q of +547 mb (Stone, IAEA, INDC(NDS)-0833, 2021).", "At Au the isomer shift comes out as +3.28 mm/s.", "At Au the calculation gives a contact hyperfine field of size 66.4 T.", "By Löwdin's projections in the DFT code, Au's d orbitals hold 9.64 electrons, and dxy + dx²−y² − (dxz + dyz)/2 − dz² is +0.04, with z along the axis of Vzz. These counts move charge from anions to cations, so they compare only between sites with like neighbours, and to about 0.03 electron. A positive imbalance makes Vzz more positive, but uneven p orbitals, which aren't counted, often outweigh it.", "The isomer shift is against a source in Pt, from the density at the nucleus by a straight line that is fitted to the measured shifts of 12 sites. It misses those by nearly a fifth of their range, so the shift isn't given as a value.", "The remaining notes are on the crystal's structure and ground state.", "The crystal's relaxation moved far from the starting structure."]}, "run_times": {"this_property": ["r²SCAN single point with electric field gradients (8 atoms, 3,240 k-points, spin-polarised): 46 s on 16 vCPUs (AMD EPYC).", "r²SCAN single point with electric field gradients on a coarser k-mesh as a check (8 atoms, 1,536 k-points, spin-polarised): 2.7 min on 4 vCPUs (Intel Xeon).", "r²SCAN single point (8 atoms, 726 k-points, spin-polarised): 3.9 min on 4 vCPUs (Intel Xeon).", "Together these used 38 vCPU-minutes."]}}